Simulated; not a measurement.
{"formula": "Sr2CaBN3", "space_group": "P4/mmm", "property": "point defect", "of": {"defect": "B vacancy"}, "method": {"name": "r²SCAN supercell at one k-point, searched from several starting structures in PBEsol, corrected for its size, and set against HSE06's band edges", "program": "VASP 6.6.1, with our DFT code for the band edges and the permittivity, and pydefect 0.10.1 for the correction"}, "notes": ["Charges from +3 to −3 were calculated, in a supercell of 56 atoms whose images lie 10.5 Å apart. There, at one mean-value k-point, away from Γ, VASP relaxed 32 defect structures with PBEsol, and then, with r²SCAN, the best at each charge that the defect held. A relaxation stops, often at its first step in the second functional, once it is predicted to gain under 4 meV more in the first or 8 meV in the second, and that gain is counted. One that runs out of steps may have up to 50 meV left. The size correction (after Kumagai and Oba) uses a static permittivity of 24 to 124 by axis.", "Each charge's spin was chosen at a k-point that splits degenerate levels, and in PBEsol unless another came close there, so a higher one may be the true one. Only the nearest neighbours are listed, so longer bonds may be left out.", "The remaining notes are on the crystal's structure and ground state.", "The gap in r²SCAN is typically 20 to 30% too narrow, by our tests."], "caution": "Some of these results are doubtful; see the notes after them.", "structure": {"cell": {"a": 3.716, "c": 8.379}, "sites": [["Sr", "2g", 0, 0, 0.2849], ["Ca", "1c", 0.5, 0.5, 0], ["B", "1d", 0.5, 0.5, 0.5], ["N", "1a", 0, 0, 0], ["N", "2h", 0.5, 0.5, 0.3392]], "relaxed_in": "r²SCAN", "starting_structure": "a calculated one, made by putting other elements into a structure from the Materials Project or the Crystallography Open Database and relaxing it with the learned potential PET-OMat"}, "values": {"stable_charges": null, "transition_levels": null, "formation_energy_with_fermi_level_at_valence_band_top_eV": null, "formation_energy_with_fermi_level_in_mid_gap_eV": null}, "ground_state": {"method": "r²SCAN", "program": "our DFT code", "energy_above_hull_meV_per_atom": 18, "magnetic_order": "none"}, "notes_on_the_results": {"notes": ["The band edges are HSE06's, by our DFT code, 1.7 eV apart. Aligned by the mean electrostatic potential, HSE06's valence-band top lies 0.41 eV below r²SCAN's, and its conduction-band bottom 0.04 eV above r²SCAN's, whose gap is 1.25 eV with the supercell's settings. Unless it is said below, a deep level stays put while those edges move, so its depth changes by that edge's shift.", "The defect's levels aren't settled, since at a charge of +2 a run didn't finish or didn't settle.", "The study goes on without counting those runs of the defect, so none of the numbers below is settled. That leaves no calculated state at a charge of +2, though one there may be stable. It may lie far lower, so any formation energy below may be far too high, and any charge beyond those that were calculated is a guess. As the Fermi level rises through the gap, the defect's charge goes from +1 to 0, then −3. (+1/0) lies 0.97 eV above the valence-band top and 0.73 eV below the conduction-band bottom. (0/−3) lies 1.04 eV above the valence-band top and 0.66 eV below the conduction-band bottom. It takes more than one electron at once (negative U), and there the charge −1 lies 0.47 eV higher and −2 lies 0.11 eV higher.", "At a charge of −3, its 2 nearest N (at first 1.35 Å away) move about 0.6 Å outwards. At a charge of 0, with one unpaired electron and 87% of the atoms' spin on two N, one N atom nearby moves 1.0 Å towards the site, and then has 1 N at 1.32 Å, while one other N atom moves 1.0 Å towards the site. At a charge of +1, with two unpaired electrons and 88% of the atoms' spin on two N, its 2 nearest N (at first 1.35 Å away) move about 0.7 Å inwards, and two N have formed a bond of 1.28 Å.", "Formation energy, not settled: 1.80 eV with the Fermi level in mid-gap (0.95 eV at the valence-band top and −0.06 eV at the conduction-band bottom), under the conditions of growth that favour the defect most, with a chemical potential, counted from the element at 0 K, of −3.09 eV for B, in equilibrium with N₂ gas at 1000 K and 1 bar, solid Ca₃BN₃ from the Materials Project and solid Ca₃N₂ from the Materials Project. Under the conditions that favour it least, it costs 0.99 eV more. Where the energy is below zero, the defect would form until it had moved the Fermi level. These energies put the crystal 18 meV per atom above its competing phases of other formulas, which is within the functional's error, so it is taken as level with them, which narrows the chemical potentials' range or fixes them.", "At a charge of −3 the defect can capture a hole from the valence-band top, which frees 0.93 eV. Its luminescence isn't settled, since its levels aren't, so these numbers are only for information. The atoms then move, by 1.8 amu^½ Å in mass-weighted distance, and give 0.67 eV to phonons, so the emission peaks at 0.25 eV. Of that relaxation, 0.46 eV is the correction for the cell's size, mostly for the ions' polarisation beyond it. The motion and its forces are only those within the cell. By the forces that set off that motion, the phonons' mean energy is 37 meV, and so the Huang–Rhys factor is 18. That makes the band 0.37 eV wide at half its height in the cold, and 0.48 eV at 300 K. The two states' parabolas cross 0.02 eV up, which is the classical barrier to capture without light. Any error in HSE06's gap passes into these energies. This capture is at the level (−2/−3), 0.93 eV above the valence-band top and 0.77 eV below the conduction-band bottom. That isn't among the levels above, since the state at a charge of −2 misses being stable by 0.11 eV where it comes nearest. In that state, with one unpaired electron and 81% of the atoms' spin on two N, its 2 nearest N (at first 1.35 Å away) move about 0.45 Å outwards.", "At a charge of +2 at least one starting structure didn't settle, or rearranged the whole cell, and is left out. At a charge of −1 or above, the vacancy's holes can bond the anions around it in many ways. So further starting structures brought those anions together, or moved one towards the empty site. The most promising new structures, if any, were also relaxed in r²SCAN, and count where it finds them clearly lower. A still lower one isn't ruled out."], "on_the_method": {"known_error": "This sort of defect wasn't checked systematically, but donors' levels deeper than 0.1 eV were 0.4 eV from measured ones on average, and anion vacancies' 0.6 eV; formation energies were 0.5 eV off for Schottky and Frenkel pairs, nearly all in halides, and a like calculation of neutral oxygen vacancies was 0.8 eV off."}}, "run_times": {"this_property": ["Our DFT code, r²SCAN single point (7 atoms, 72 k-points): 5 s on 4 vCPUs (AMD EPYC).", "Our DFT code, HSE06 single point with band energies (7 atoms, 128 k-points, bands at 1 k-point): 24 s on 16 vCPUs (AMD EPYC).", "Our DFT code, r²SCAN single point with band energies (7 atoms, 216 k-points, bands at 4 k-points): 5 s on 4 vCPUs (AMD EPYC).", "Our DFT code, r²SCAN DFPT Γ-point phonons, permittivity and Born charges with their ground state (7 atoms, 196 k-points, further k-points of its own for the field's response): 16 s on 16 vCPUs (AMD EPYC).", "Our DFT code, r²SCAN DFPT Γ-point phonons with their ground state (7 atoms, 768 k-points): 27 s on 16 vCPUs (AMD EPYC).", "pydefect, finite-size charge corrections, 35 runs: 2 to 3 s each on 4 vCPUs, summing to 82 s.", "Its runs, timed or not, include those on the perfect crystal, and any on an element, but not those behind its hull of competing phases."]}}